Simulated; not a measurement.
{"formula": "TmBi2O4Cl", "space_group": "P4/mmm", "property": "elastic stiffness", "method": {"name": "r²SCAN, from the stresses under strains of about 1% with the atoms relaxed, at 0 K", "program": "our DFT code", "known_error": "In our tests of r²SCAN on semiconductors and insulators without moments, the bulk modulus was typically 6% from the measured one (167 crystals), and the shear modulus 4%, mostly too high (57)."}, "notes": ["The constants are the independent ones, in Voigt's notation, with x along a and y in the plane of a and b.", "The first three moduli are a polycrystal's, as Hill's means of Reuss's and Voigt's bounds, and they give the sound speeds and the Debye temperature. The hydrostatic bulk modulus is a single crystal's, in the limit of zero pressure. The minimum conductivity is Cahill's estimate of what vibrations alone would carry in the same solid fully disordered, at high temperature, and isn't the crystal's.", "An elastically stable crystal can still have unstable vibrations.", "With 4f held in the core, any softening from those electrons' order or their response to a strain is left out. In our tests on 19 such crystals of trivalent lanthanides, eight of them elements, the bulk modulus was typically 4% from the measured one.", "The values leave out spin–orbit coupling.", "The remaining notes are on the crystal's structure and ground state.", "Tm is calculated as trivalent, with its 4f electrons held in the core, so their moment and levels are left out. Its PAW file is pslibrary's, regenerated with an added f projector that was set by agreement with VASP.", "Tm's empty 4f level may really lie below the conduction band, and narrow the gap.", "The gap in r²SCAN is typically 20 to 30% too narrow, by our tests.", "With spin–orbit coupling a gap in r²SCAN is usually too narrow, so it needn't be nearer the real one than the gap without.", "The ground state's values with spin–orbit coupling are our DFT code's without it, plus the changes that VASP finds in r²SCAN, since our DFT code can't add it with our PAW files that hold 4f electrons in the core."], "caution": "The crystal's structure or ground state is in some doubt; see the notes after the results.", "values": {"bulk_modulus_GPa": 80.2, "shear_modulus_GPa": 43.5, "young_modulus_GPa": 111, "poisson_ratio": 0.27, "elastically_stable": true, "elastic_constants_GPa": {"C11": 187, "C12": 102, "C13": 32.4, "C33": 92.6, "C44": 25.5, "C66": 97.8}, "density_g_per_cm3": 8.68, "hydrostatic_bulk_modulus_GPa": 71.5, "bulk_modulus_bounds_GPa": [71.5, 88.8], "shear_modulus_bounds_GPa": [37.3, 49.7], "universal_anisotropy_index": 1.9, "bulk_over_shear_modulus": 1.84, "young_moduli_along_x_y_z_GPa": [128, 128, 85.3], "linear_compressibilities_along_x_y_z_per_TPa": [2.44, 2.44, 9.09], "longitudinal_sound_speed_km_per_s": 3.99, "transverse_sound_speed_km_per_s": 2.24, "mean_sound_speed_km_per_s": 2.49, "debye_temperature_K": 292, "minimum_lattice_thermal_conductivity_W_per_m_K": 0.73}, "structure": {"cell": {"a": 3.83, "c": 8.946}, "sites": [["Tm", "1a", 0, 0, 0], ["Bi", "2h", 0.5, 0.5, 0.2756], ["O", "4i", 0, 0.5, 0.1502], ["Cl", "1b", 0, 0, 0.5]], "relaxed_in": "r²SCAN", "starting_structure": "a measured one from the Crystallography Open Database"}, "ground_state": {"method": "r²SCAN", "program": "our DFT code", "energy_above_hull_meV_per_atom": 0, "magnetic_order_without_4f_moments": "none"}, "notes_on_the_results": {"notes": ["The remaining notes are on the crystal's structure and ground state.", "The ground state's band edges weren't searched for again with spin–orbit coupling, so its gap with that may be too wide."]}, "run_times": {"this_property": ["Our DFT code, r²SCAN relaxation in a fixed cell for the elastic constants, 5 runs (8 atoms, 128 k-points): from 12 s (1 step) to 29 s (5 steps) on 4 vCPUs (AMD EPYC), summing to 2.0 min."]}}